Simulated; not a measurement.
{"formula": "AgBiF4", "space_group": "P4/mmm", "property": "point defect", "of": {"defect": "S on F's site"}, "method": {"name": "HSE06 supercell at one k-point, with the atoms held where r²SCAN left them after a search in PBEsol, and corrected for its size, with a higher spin's energy counted from its closed shell's by a second code", "program": "VASP 6.6.1, with our DFT code for the band gap and the permittivities, our DFT code for the energy of a higher spin against its closed shell, and pydefect 0.10.1 for the correction", "known_error": "Only two deep acceptors' levels were checked, which were 0.06 and 0.13 eV deeper than measured. None of those checks against measurement had a state whose energy was counted from its closed shell's by a second code, as one is here."}, "notes": ["Charges from +1 to −1 were calculated, in a supercell of 48 atoms whose images lie 9.8 Å apart. There, at one mean-value k-point, away from Γ, VASP relaxed eight defect structures with PBEsol, and then, with r²SCAN, the best at each charge that the defect held. A relaxation stops, often at its first step in the second functional, once it is predicted to gain under 4 meV more in the first or 8 meV in the second, and that gain is counted. One that runs out of steps may have up to 50 meV left. The size correction (after Kumagai and Oba) uses a static permittivity of 9 to 75 by axis.", "The remaining notes are on the crystal's structure and ground state.", "r²SCAN puts Cu's and Ag's filled d levels too high, so such a compound's gap is typically 1 to 2 eV too narrow, and can close.", "With spin–orbit coupling a gap in r²SCAN is usually too narrow, so it needn't be nearer the real one than the gap without."], "caution": "Some of these results are doubtful; see the notes after them.", "values": {"host_band_gap_eV": 3.81, "stable_charges": [1, 0, -1], "transition_levels": [{"charges": "+1/0", "above_valence_band_eV": 1.04, "below_conduction_band_eV": 2.77}, {"charges": "0/-1", "above_valence_band_eV": 1.64, "below_conduction_band_eV": 2.17}]}, "structure": {"cell": {"a": 3.957, "c": 5.816}, "sites": [["Ag", "1a", 0, 0, 0], ["Bi", "1d", 0.5, 0.5, 0.5], ["F", "4i", 0, 0.5, 0.2734]], "relaxed_in": "r²SCAN", "starting_structure": "a calculated one, made by putting other elements into a structure from the Materials Project or the Crystallography Open Database and relaxing it with the learned potential PET-OMat"}, "ground_state": {"method": "r²SCAN", "program": "our DFT code", "energy_above_hull_meV_per_atom": 19, "magnetic_order": "none"}, "notes_on_the_results": {"notes": ["VASP then ran HSE06 on four of the defect's structures and on the perfect cell, with the atoms held. Those are the states that were stable in r²SCAN or might become so, and the hybrid hasn't tested any other charge. The valence-band top is the perfect cell's highest level, moved by r²SCAN's step from its k-point to the true top, and the gap of 3.8 eV is HSE06's by our DFT code. These values leave out spin–orbit coupling, which narrows the ground state's gap by 0.49 eV.", "As the Fermi level rises through the gap, the defect's charge goes from +1 to 0, then −1. (+1/0) lies 1.04 eV above the valence-band top and 2.77 eV below the conduction-band bottom. (0/−1) lies 1.64 eV above the valence-band top and 2.17 eV below the conduction-band bottom.", "At a charge of −1, it has 2 Ag at 2.39 Å and 2 Bi at 2.62 Å, where F had 2 Bi at 2.38 Å, 2 Ag at 2.54 Å and 5 F at 2.64 to 2.80 Å (of which 5 F are now 3.01 to 3.05 Å away), and lies 0.4 Å off the site. At a charge of 0, with one unpaired electron and 82% of the atoms' spin on one S and two Ag, it has 2 Ag at 2.33 to 2.37 Å, 2 Bi at 2.75 Å and 2 F at 2.98 Å, where F had 2 Bi at 2.38 Å, 2 Ag at 2.54 Å and 5 F at 2.64 to 2.80 Å (of which 3 F are now 3.05 to 3.10 Å away), and lies 0.6 Å off the site. At a charge of +1, with two unpaired electrons and 80% of the atoms' spin on one S and two Ag, it has 2 Ag at 2.31 to 2.35 Å, 2 Bi at 2.83 Å and 2 F at 2.99 Å, where F had 2 Bi at 2.38 Å, 2 Ag at 2.54 Å and 5 F at 2.64 to 2.80 Å (of which 3 F are now 3.01 to 3.07 Å away), and lies 0.6 Å off the site.", "Where a closed shell's last filled and first empty orbitals lay close in energy and were at least partly localised, our DFT code relaxed it in r²SCAN both without spin and as a triplet. For the charge of +1, where they lay 0.22 eV apart, the triplet was then relaxed in VASP too, and there it lies 0.02 eV higher than the closed shell. So the spin at +1 is unsure in r²SCAN. Our DFT code then ran HSE06 on both spins, each held at its own structure in r²SCAN. The higher spin's energy is VASP's for the closed shell plus our DFT code's difference, and its atoms' spins are our DFT code's, by Hirshfeld's partition. In HSE06 the triplet at +1 is 0.19 eV lower than the closed shell, and takes its place. No state with opposed spins and no net moment was sought.", "Each charge's spin was chosen at a k-point that splits degenerate levels, and in PBEsol unless another came close there or a triplet was run as above, so a higher one may be the true one. Only the nearest neighbours are listed, so longer bonds may be left out.", "In the study in r²SCAN, the last hole at a charge of +1 is bound hardly more deeply, if at all, than one that traps itself in the perfect crystal, which gains 1.46 eV with its self-interaction avoided. So it may belong or pass to the host, and that charge may not be stable. In such a compound of Bi, HSE06's gap may be too wide as well as too narrow, and the levels' depths err with it."]}, "run_times": {"this_property": ["Our DFT code, r²SCAN single point, 2 runs (6 atoms): 4 s (96 k-points) and 6 s (392 k-points) on 4 vCPUs (AMD EPYC).", "Our DFT code, HSE06 single point with band energies (6 atoms, 108 k-points, bands at 2 k-points): 16 s on 16 vCPUs (Intel Xeon).", "Our DFT code, r²SCAN single point with band energies (6 atoms, 216 k-points, bands at 4 k-points): 4 s on 4 vCPUs (AMD EPYC).", "Our DFT code, r²SCAN DFPT Γ-point phonons, permittivity and Born charges with their ground state (6 atoms, 150 k-points, further k-points of its own for the field's response): 51 s on 4 vCPUs (Intel Xeon).", "pydefect, finite-size charge corrections, 21 runs: 2 to 4 s each on 4 vCPUs, summing to 59 s.", "Our DFT code, r²SCAN relaxation of a supercell's atoms, to compare its spins, 2 runs (48 atoms, 1 k-point): 2.5 min (3 steps) and 5.4 min (spin-polarised, 6 steps) on 4 vCPUs (Intel Xeon).", "Our DFT code, HSE06 single point of a supercell, to compare its spins, 2 runs (48 atoms, 1 k-point): 3.4 min and 3.4 min (spin-polarised) on 4 vCPUs (Intel Xeon).", "Its runs, timed or not, include those on the perfect crystal, and the semilocal search for the defect's structures."]}}